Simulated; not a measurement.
{"formula": "CaPtSn2", "space_group": "Cmcm", "property": "Mössbauer parameters", "of": {"nucleus": "119Sn"}, "method": {"name": "r²SCAN", "program": "dft", "known_error": "In our tests its isomer shifts missed 27 measured ones by 0.12 mm/s on average, and its splittings were typically a quarter off, and too large for tin(II)."}, "notes": ["The parameters are for atoms at rest. Velocities are for the γ ray of 23.87 keV. The splitting has the sign of eQVzz, for the excited level's tabulated quadrupole moment Q of −132 mb (Stone, IAEA, INDC(NDS)-0833, 2021).", "The isomer shift is against CaSnO₃ or SnO₂, from the density at the nucleus by a straight line that is fitted to the measured shifts of 27 sites. How well it ranks similar crystals hasn't been tested.", "Spin–orbit coupling is left out, which can move the gradients at and beside Pt and Sn. In our tests it moved some heavy elements' by next to nothing, and Bi's in Bi₂Se₃ by over half."], "caution": "The crystal's structure or ground state is in some doubt; see the notes after the results.", "structure": {"cell": {"a": 4.386, "b": 11.175, "c": 7.549}, "sites": [["Ca", "4c", 0, 0.0697, 0.25], ["Pt", "4c", 0, 0.7959, 0.25], ["Sn", "8f", 0, 0.3574, 0.0441]], "relaxed_in": "r²SCAN", "starting_structure": "a calculated one from the Open Quantum Materials Database"}, "values": {"sites": {"Sn": {"isomer_shift_mm_per_s": 2.04, "quadrupole_splitting_mm_per_s": -1.04, "Vzz_1e21_V_per_m2": 12.0, "asymmetry": 0.53, "Vzz_axis": "along b"}}}, "ground_state": {"method": "r²SCAN", "program": "dft", "energy_above_hull_meV_per_atom": 7, "magnetic_order": "none"}, "notes_on_the_results": {"notes": ["By Löwdin's projections, Sn's valence shell holds 1.47 s and 2.80 p electrons, of which the p orbital along the axis of Vzz holds 0.83 electrons, and the two across it 0.98 each on average. These counts move charge from anions to cations, so they compare only between sites with like neighbours, and to about 0.03 electron. In our tests an imbalance of under 0.2 electron followed the gradient poorly. In a few test crystals an s electron was worth about +3.6 mm/s of shift, and a p electron −0.4.", "The remaining notes are on the crystal's structure and ground state.", "Learned potentials relaxed some other structures of this formula and put them higher, and DFT didn't calculate them, so one may still be lower."]}, "run_times": {"this_property": ["r²SCAN single point with electric field gradients, 2 runs (8 atoms): 12 s (960 k-points) and 19 s (2,160 k-points) on 16 vCPUs (AMD EPYC).", "r²SCAN single point (8 atoms, 540 k-points): 40 s on 4 vCPUs (AMD EPYC).", "Together these used 11 vCPU-minutes."]}}